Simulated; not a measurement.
{"formula": "LaAuSi3", "space_group": "I4mm", "property": "plasma frequency and Fermi velocity", "method": {"name": "r²SCAN", "program": "The DFT code and BoltzTraP2 26.3.1", "known_error": "In our tests on 28 metals, its plasma frequencies missed the measured ones by 13% in the median and were mostly too high, most of all in the magnets Fe and FeSn, at 1.7 and 2.6 times the measured."}, "notes": ["BoltzTraP2 interpolated the bands from 210 irreducible k-points. The sums over the Fermi surface are at 300 K, without spin–orbit coupling. The plasma frequency is Drude's, unscreened. All electrons are taken to have one mean free path λ, which isn't calculated. Correlations that make electrons heavier are left out."], "values": {"plasma_frequency_eV": 5.05, "rms_fermi_velocity_1e5_m_per_s": 8.03, "resistivity_times_mean_free_path_1e-16_ohm_m2": 17.0, "lowest_plasma_frequency_eV": 3.29, "highest_plasma_frequency_eV": 5.73, "resistivity_times_mean_free_path_along_best_axis_1e-16_ohm_m2": 13.7, "resistivity_times_mean_free_path_along_worst_axis_1e-16_ohm_m2": 33.0}, "structure": {"cell": {"a": 4.503, "c": 9.461}, "sites": [["La", "2a", 0, 0, 0], ["Au", "2a", 0, 0, 0.3666], ["Si", "2a", 0, 0, 0.6319], ["Si", "4b", 0, 0.5, 0.2439]], "relaxed_in": "r²SCAN", "starting_structure": "a calculated one from the Alexandria database"}, "ground_state": {"method": "r²SCAN", "program": "dft", "energy_above_hull_meV_per_atom": 97, "magnetic_order": "none"}, "notes_on_the_results": {"notes": ["The plasma frequency is 5.73 eV in the ab plane and 3.29 along c, with a root mean square of 5.05. On their own k-mesh, these sums have 0.29 states per eV and atom at the Fermi level.", "The resistivity times λ is 13.7 × 10⁻¹⁶ Ω m² in the ab plane and 33.0 along c, with a harmonic mean of 17.0."]}, "run_times": {"this_property": ["r²SCAN single point with band energies, 3 runs (5 atoms, 432 k-points): from 15 s (bands at 84 k-points) to 23 s (bands at 320 k-points) on 4 vCPUs (AMD EPYC), summing to 56 s.", "BoltzTraP2, band interpolation and Boltzmann transport, 2 runs (5 atoms, 4 bands): 7 s (210 irreducible k-points) and 9 s (84 irreducible k-points) on 4 vCPUs (AMD EPYC).", "Together these used 4.8 vCPU-minutes."]}}